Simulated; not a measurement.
{"formula": "Ag3NbSe2S2", "space_group": "Cmm2", "property": "lattice thermal conductivity", "of": {"temperature_K": 300}, "method": {"name": "the phonons' Boltzmann equation with three-phonon, four-phonon and isotope scattering, and wave-like tunnelling between branches, on forces from r²SCAN+rVV10", "program": "The DFT code, phono3py 4.13 and FourPhonon 1.3, with our own scripts for the force constants", "known_error": "In our test of r²SCAN near 300 K on 44 crystals that are bonded in three dimensions, it lay typically 13% above single crystals' measured values and 50% above polycrystals', and one in ten was off by a factor of 2."}, "notes": ["Se and S are ordered here on sites with like surroundings, over which a real sample may mix them at random. The conductivity is the ordered model's. Scattering by disorder is left out, so the disordered alloy's may be several times lower, above all where it mixes unlike masses.", "The conductivity is a mean over directions, for the perfect lattice as it is at 0 K, whether or not that survives to this temperature.", "The force constants were fitted to the forces in 178 randomly displaced supercells, with Born charges found by perturbation theory with r²SCAN.", "The strongest bonds set the cubic forces' share, which says little of a loosely held atom.", "The carriers' medians are weighted by the heat that each mode carries, and that of the free path needn't be the product of the other two. These medians follow whichever modes still carry the heat, so more scattering can raise them.", "Branches are counted from the lowest at each wavevector.", "The phonons' mesh has 1,386 wavevectors, and a listed mode's share of the heat is that of all its equivalent wavevectors together. The modes nearest Γ also stand for the longer waves that the mesh misses, so their shares, and those of the lowest frequencies, depend on the mesh. The four-phonon rates are sampled at random, so the lifetime and share of a mode that is scattered mostly that way can be far off.", "Tunnelling between branches is in the conductivity, and is left out of the shares of the heat and of the medians.", "An element's sites are numbered in the order in which the structure lists them.", "Wavevectors q are in the reciprocal axes of the conventional cell.", "The remaining notes are on the crystal's structure and ground state.", "r²SCAN+rVV10 puts Cu's and Ag's filled d levels too high, so such a compound's gap is typically 0.6 to 1.1 eV too narrow, and can close."], "values": {"conductivity_W_per_m_K": 1.7, "conductivity_by_axis_W_per_m_K": {"a": 1.6, "b": 1.8, "c": 1.7}, "isotopically_pure_conductivity_W_per_m_K": 1.7, "conductivity_in_100_nm_grains_W_per_m_K": 1.0, "conductivity_by_axis_within_one_100_nm_grain_W_per_m_K": {"a": 1.0, "b": 1.1, "c": 1.0}, "frequency_below_which_heat_is_carried_in_100_nm_grains_cm-1": {"50%": 25, "90%": 52}, "percent_of_heat_by_the_lowest_three_branches_in_100_nm_grains": 72, "lattice_thermal_diffusivity_mm2_per_s": 1.2, "isochoric_heat_capacity_MJ_per_m3_K": 1.4, "heat_carriers": {"median_free_path_nm": 63, "median_speed_km_per_s": 1.5, "median_lifetime_ps": 31, "percent_of_heat_capacity_that_carries_half_the_heat": 0.58}, "frequency_below_which_heat_is_carried_cm-1": {"50%": 20, "90%": 48}, "percent_of_heat_by_frequency_cm-1": {"0 to 10": 11, "10 to 20": 40, "20 to 30": 26, "30 to 40": 7, "40 to 50": 9, "50 to 60": 6, "over 60": 2}, "percent_of_heat_by_branch": {"1": 27, "2": 32, "3": 24, "4": 5, "5": 6, "6": 5, "7 to 24": 2}, "modes_that_carry_the_most_heat": [{"branch": 3, "at": "q = (0, 1/7, 0)", "equivalent_wavevectors": 2, "frequency_cm-1": 16, "speed_km_per_s": 2.9, "lifetime_ps": 110, "percent_of_heat": 3.1}, {"branch": 3, "at": "q = (1/9, 0, 1/11)", "equivalent_wavevectors": 4, "frequency_cm-1": 18, "speed_km_per_s": 2.8, "lifetime_ps": 68, "percent_of_heat": 2.8}, {"branch": 3, "at": "q = (0, 0, 1/11)", "equivalent_wavevectors": 2, "frequency_cm-1": 17, "speed_km_per_s": 3.2, "lifetime_ps": 81, "percent_of_heat": 2.7}, {"branch": 3, "at": "q = (1/9, 0, 0)", "equivalent_wavevectors": 2, "frequency_cm-1": 13, "speed_km_per_s": 2.8, "lifetime_ps": 130, "percent_of_heat": 2.6}, {"branch": 3, "at": "q = (0, 1/7, 1/11)", "equivalent_wavevectors": 4, "frequency_cm-1": 20, "speed_km_per_s": 2.6, "lifetime_ps": 64, "percent_of_heat": 2.4}, {"branch": 2, "at": "q = (1/9, 1/7, 0)", "equivalent_wavevectors": 4, "frequency_cm-1": 9, "speed_km_per_s": 1.4, "lifetime_ps": 230, "percent_of_heat": 2.4}, {"branch": 3, "at": "q = (1/9, 1/7, 1/11)", "equivalent_wavevectors": 8, "frequency_cm-1": 25, "speed_km_per_s": 2.8, "lifetime_ps": 31, "percent_of_heat": 2.3}, {"branch": 2, "at": "q = (1/9, 1/7, 1/11)", "equivalent_wavevectors": 8, "frequency_cm-1": 17, "speed_km_per_s": 2.3, "lifetime_ps": 46, "percent_of_heat": 2.3}], "heat_capacity_weighted_anharmonic_linewidth_percent_of_frequency": 3.5, "that_linewidth_without_four_phonon_scattering_percent": 2.2, "cubic_forces_at_classical_thermal_displacements_percent_of_harmonic": 21, "four_phonon_percent_of_heat_carrying_phonons_scattering": 36, "tunnelling_percent_of_conductivity": 4}, "structure": {"cell": {"a": 8.347, "b": 8.773, "c": 6.051}, "sites": [["Ag", "2a", 0, 0, 0], ["Ag", "4c", 0.25, 0.25, 0.4981], ["Nb", "2a", 0, 0, 0.4995], ["Se", "4d", 0.2452, 0, 0.7348], ["S", "4e", 0, 0.2163, 0.2748]], "relaxed_in": "r²SCAN+rVV10", "starting_structure": "a calculated one from the Open Quantum Materials Database"}, "ground_state": {"method": "r²SCAN+rVV10", "program": "dft", "energy_above_hull_meV_per_atom": 60, "magnetic_order": "none"}, "notes_on_the_results": {"notes": ["The conductivity would be 67% higher without four-phonon scattering, and 1% lower in the relaxation-time approximation.", "Our own correction for the longest sound waves, which phono3py's mesh samples poorly, gives 13% of the conductivity.", "The grains' walls are taken to scatter every phonon. The conductivity in grains includes 0.07 W/(m K) of tunnelling, which was calculated again with the walls' scattering added to the modes' widths. The values by axis within one grain include tunnelling.", "Tunnelling isn't calculated again for the mean values without four-phonon scattering and with one isotope of each element, but is held at 0.07 W/(m K).", "By the fitted force constants, the lowest optical mode at Γ is 37 cm⁻¹, with 77% of its kinetic energy on Ag (43% on Ag2 and 34% on Ag1) and 20% on Se; and the lowest mode of the waves that double the cell, at the zone-boundary point q = (1, 0, 0), is 13 cm⁻¹, with 74% of its kinetic energy on Ag (74% on Ag2) and 19% on Se. Under 40 cm⁻¹ the fit can be off by tens of cm⁻¹, and can hide a weak instability. A mode can be low because its atoms are heavy, so these shares needn't show which atom is held most loosely.", "A separate calculation of its harmonic spectrum, by frozen waves, found no imaginary mode at its own wavevectors."]}, "run_times": {"this_property": ["Drawing of randomly displaced supercells: 2 s on 4 vCPUs (AMD EPYC).", "r²SCAN+rVV10 single point, 142 runs: from 8 s (24 atoms, 12 k-points) to 21 s (40 atoms, 16 k-points) on 16 vCPUs (AMD EPYC), summing to 28 min.", "r²SCAN+rVV10 single point, 40 runs: from 15 s (24 atoms, 2×2×2 k-mesh) to 30 s (32 atoms, 6 k-points) on 4 vCPUs (AMD EPYC), summing to 13 min.", "r²SCAN DFPT permittivity and Born charges with their ground state (8 atoms, 105 k-points, further k-points of its own for the field's response): 22 s on 16 vCPUs (AMD EPYC).", "phono3py and FourPhonon, phonon Boltzmann transport with three-phonon scattering and randomly sampled four-phonon processes, after a fit of force constants to given forces (8 atoms, 1,386 three-phonon q-points): 3.1 min on 16 vCPUs (AMD EPYC).", "Together these used 9.4 vCPU-hours."]}}